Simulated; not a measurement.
{"capacitor": "A film of wurtzite Zn₀.₆₇Mg₀.₃₃O (0001), 8 cation planes thick, at the polar bulk's lattice, between Ir-ended IrAl(001) electrodes", "model": "It's a periodic stack at 0 K, which starts as one domain with abrupt, coherent interfaces, though the search may move their outermost anions. One slab of the electrode joins the film's top to the next image's bottom, which shorts the capacitor. The cell's area is 81.7 Å², each plane has 9 of the film's cations, and the electrodes are strained onto it. The alloy is one ordered arrangement, with the same composition in every layer, and its rarer cations in zigzag chains of neighbours across the film, so its gap can differ from a random alloy's. Unless a change is named, the film starts stoichiometric, in whole bilayers. Polarisation is counted from the flat, layered form's, so it points to the metal-polar face.", "method": "Plane-wave PAW DFT in VASP 6.6.1 at 520 eV, with 3 irreducible k-points, Gaussian smearing of 0.15 eV and no spin. For each face the learned potential PET-MAD proposed structures, from a basin-hopping search of the registry and the outermost atoms' places, at one orientation of the electrode. Where it found several low ones, they were ranked by three DFT steps each, in a film of 6 cation planes whose middle was held as in the bulk. The whole stack's atoms and its third cell vector were then relaxed in r²SCAN+rVV10, with PET-MAD proposing the steps. Every other method is a single point on that structure. A barrier is the distance from the Fermi level to the film's band edge, extrapolated to its outermost cations along the straight line of the electrostatic potential at its middle's atoms, whose slope is the field. In a polar (001) fluorite that line is fitted with a tail from each face, which falls to 31% a plane, so its field is the one that the middle would have without the faces' distortions. r²SCAN+rVV10's edges are those of a crystal that repeats the film's middle, on a Γ-centred mesh and without spin–orbit coupling. Each other method's edges are those, moved by its difference from r²SCAN+rVV10 in the bulk. r²SCAN+rVV10, PBEsol, LDA and RPBE, whose gaps are too small, are each self-consistent in the whole stack. The values with HSE06's edges keep r²SCAN+rVV10's potential and Fermi level in the stack. The polarisation is the Berry phase of the crystal that repeats the middle, and the displacement field adds the electrons' response to the film's field, by PBEsol's optical permittivity. A layer's offset is null where it lacks a fifth or more of the bulk's anions. A contact is a pair within 1.2 times the sum of its covalent radii, and isn't a bond where anions lie between two metals.", "known_errors": "These ideal interfaces miss our marks against measured ones, which are rough, oxidised and full of defects. Our 52 barriers with HSE06's edges are a mean of 0.6 eV (28%) off, counting three that we couldn't calculate as wholly wrong, and their changes between electrodes 0.47 eV (94%), with 71% of signs right. In GaN the Fermi level always came out too near the valence band, by up to 1.2 eV. In our own tests, HSE06 in the whole stack differed from its edges alone by a mean of 0.15 eV, and by up to 0.7 (25%). An electrode twice as thick moved two stacks' barriers by up to 0.07 eV (3%), and Quantum ESPRESSO matched VASP's PBEsol barriers to a mean of 0.01 eV (under 1%). The barriers' changes on switching also miss our mark. Eight are a mean of 0.7 eV (130%) from measured ones, which is worse than guessing no change. SrRuO₃'s screening length on BaTiO₃ is 2.1 and 3.4 times two measured ones. An electrode twice as thick moved two stacks' changes by 0.05 eV (14 and 10%). Faces of nearly the same energy can have very different barriers, and the search can miss a lower one. Between HfO₂, Hf₀.₅Zr₀.₅O₂ and ZrO₂ on one electrode, beyond the usual shift between those films, 30% of the barriers differed by over 0.25 eV (14% of their mean), and the worst by 2.5 eV, which can reverse the change on switching. So such a difference may come from the face that was found, and not from the film or electrode.", "numerical_checks": "The relaxation took 8 DFT points, and left a largest force of 0.019 eV/Å. A single point with spin ended with no moment over 0.05 µB. A finer k-mesh moves PBEsol's barriers by up to 0.019 eV (1.2% of its gap), and the voltage across the film from 0.729 to 0.742 V (by 2%).", "doubts": ["The electrode is strained by up to 6.2%.", "Some of these results are doubtful; see the notes after them."], "the_film's_bulk": {"lattice": "stress-free", "atoms_in_its_cell": 12, "that_cell's_r²SCAN+rVV10_edges_A": [5.607, 5.609, 5.167], "angles_deg": [90.0, 90.0, 120.0], "gaps_eV": {"r²SCAN+rVV10": 2.15, "PBEsol": 1.62, "LDA": 1.66, "RPBE": 1.83, "HSE06": 3.45}, "the_polar_phase's_r²SCAN+rVV10_polarisation_across_the_film_uC_per_cm2": 82.8, "its_PBEsol_optical_permittivity": 4.1}, "the_electrodes": {"crystal": "CsCl-type IrAl", "face": "Ir-ended IrAl(001)", "r²SCAN+rVV10_bulk_a_b_c_A": [2.99, 2.99, 2.99], "principal_strains_to_fit_the_film_percent": [-2.5, -6.2], "atomic_planes": 7, "atoms_in_its_first_plane": {"Ir": 10}}, "on_switching": {"about": "The downward state is the upward one inverted. Each polarity has its own lowest interfaces, so these include any change in their bonding or registry, which a real electrode may not follow. The effective screening length is ε₀ times the barrier's change over the displacement field's, and is negative where that bonding outweighs the imperfect screening.", "either_electrode": {"electron_barrier_with_the_polarisation_pointing_away_less_towards_it_eV": {"r²SCAN+rVV10": -0.76, "PBEsol": -0.73, "LDA": -0.73, "RPBE": -0.75, "the_methods_agree_in_sign": "yes", "PBEsol_on_a_finer_k-mesh": -0.74}, "r²SCAN+rVV10_effective_screening_length_A": -0.039}}, "polarised_upwards": {"outcome": "It stays polar, with 102% of the bulk's polarisation across its middle.", "between_the_outermost_cation_planes_A": 18.22, "barriers_at_the_bottom_and_top_eV": {"HSE06's edges on r²SCAN+rVV10's line-up": {"for_electrons": [0.39, 1.15], "for_holes": [3.05, 2.29]}, "r²SCAN+rVV10": {"for_electrons": [0.0, 0.76], "for_holes": [2.13, 1.38]}, "PBEsol": {"for_electrons": [-0.28, 0.45], "for_holes": [1.89, 1.16]}, "LDA": {"for_electrons": [-0.26, 0.46], "for_holes": [1.91, 1.19]}, "RPBE": {"for_electrons": [-0.14, 0.61], "for_holes": [1.97, 1.22]}, "PBEsol_on_a_finer_k-mesh": {"for_electrons": [-0.27, 0.47], "for_holes": [1.88, 1.14]}}, "upward_field_in_the_film_MV_per_cm": {"r²SCAN+rVV10": 4.1, "PBEsol": 4.0, "LDA": 4.0, "RPBE": 4.1}, "r²SCAN+rVV10_in_the_middle": {"upward_polarisation_of_its_structure_at_no_field_uC_per_cm2": 84.7, "upward_displacement_field_uC_per_cm2": 86.3, "strain_across_the_film_percent": 0.3}, "r²SCAN+rVV10_cation_planes_from_the_bottom": {"height_A": [0.0, 2.59, 5.18, 7.77, 10.36, 12.95, 15.54, 18.22], "cations'_offset_above_their_layer's_anions_A": [0.55, 0.62, 0.62, 0.62, 0.62, 0.62, 0.62, 0.7], "that_offset_in_the_bulk_A": [0.61, 0.61, 0.61, 0.61, 0.61, 0.61, 0.61, 0.61], "states_at_the_Fermi_level_per_eV_and_cation": [0.012, 0.00062, 8.5e-05, 2.2e-05, 5.3e-05, 0.0011, 0.018, 0.079], "cations'_mean_Bader_charge_e": [1.41, 1.41, 1.41, 1.41, 1.41, 1.41, 1.41, 1.27]}, "r²SCAN+rVV10_interfaces": {"bottom": {"outermost_cations_to_the_electrode's_first_plane_A": 2.6, "that_plane's_buckling_A": 0.12, "outermost_non-metals'_heights_beyond_those_cations_A": {"O": [0.5, 0.5, 0.51, 0.51, 0.54, 0.55, 0.55, 0.56, 0.75]}, "contacts_from_the_film_to_the_electrode": [{"pair": "O–Ir", "per_nm2": 12.2, "shortest_and_mean_A": [2.08, 2.16]}, {"pair": "Zn–Ir", "per_nm2": 9.8, "shortest_and_mean_A": [2.74, 2.98]}, {"pair": "Mg–Ir", "per_nm2": 7.3, "shortest_and_mean_A": [2.92, 3.09]}], "Bader_charge_of_the_electrode's_nearer_half_e_per_nm2": 2.64, "outermost_non-metals'_mean_Bader_charges_e": {"O": -1.27}, "search": "PET-MAD relaxed 192 structures, and DFT tried 3. In J/m² over the chosen one they had 0.00, 0.21, 0.32 in r²SCAN+rVV10, roughly, and 0.00, 0.20, 0.30 on PET-MAD."}, "top": {"outermost_cations_to_the_electrode's_first_plane_A": 2.19, "that_plane's_buckling_A": 0.04, "outermost_non-metals'_heights_beyond_those_cations_A": {"O": [-0.78, -0.77, -0.77, -0.72, -0.7, -0.69, -0.65, -0.64, -0.61]}, "contacts_from_the_film_to_the_electrode": [{"pair": "Zn–Ir", "per_nm2": 20.8, "shortest_and_mean_A": [2.61, 2.78]}, {"pair": "Mg–Ir", "per_nm2": 9.8, "shortest_and_mean_A": [2.77, 2.93]}], "Bader_charge_of_the_electrode's_nearer_half_e_per_nm2": -3.15, "outermost_non-metals'_mean_Bader_charges_e": {"O": -1.37}, "search": "PET-MAD relaxed 192 structures, and DFT tried 4. In J/m² over the chosen one they had 0.00, 0.00, 0.00, 0.03 in r²SCAN+rVV10, roughly, and 0.00, 0.02, 0.05, 0.13 on PET-MAD."}}, "r²SCAN+rVV10_structure": {"formula": "Mg24O72Zn48Ir40Al30", "cell_A": [[5.607, 0.0, 0.0], [-2.804, 14.574, 0.0], [1.439, 0.228, 32.156]], "only_these_atoms_are_printed": "those from 0.7 Å inside the outermost cations' planes to 3.7 Å outside", "atoms_x_y_z_A": "Ir -0.99 6.28 -2.67; Ir 4.62 3.59 -2.66; Ir 1.82 6.40 -2.64; Ir 1.82 3.46 -2.63; Ir 1.82 9.34 -2.58; Ir 1.82 0.52 -2.57; Ir -1.00 9.10 -2.57; Ir 4.62 0.76 -2.57; Ir -0.99 12.11 -2.55; Ir 1.82 12.32 -2.55; O 4.64 4.92 -0.75; O 1.86 6.53 -0.56; O 1.85 3.31 -0.55; O -0.96 8.39 -0.55; O 4.65 1.45 -0.54; O -0.95 11.57 -0.51; O 1.85 12.84 -0.51; O 1.85 0.14 -0.50; O 1.85 9.70 -0.50; Zn -0.03 6.66 -0.13; Zn -0.04 3.17 -0.12; Mg 2.80 4.92 -0.06; Mg 0.01 9.95 0.03; Mg 2.81 14.45 0.04; Zn 2.82 1.73 0.04; Zn 2.82 8.11 0.05; Zn 0.03 13.14 0.07; Zn 2.84 11.27 0.07; O -0.02 0.12 17.53; O -0.02 3.34 17.57; O -0.01 6.59 17.57; O -0.01 9.76 17.61; Mg 1.93 9.82 18.00; Mg 1.88 0.02 18.09; Mg 4.61 4.98 18.18; Zn 1.89 6.56 18.18; Zn 1.89 3.32 18.21; Zn 1.88 13.06 18.22; Zn 4.62 1.74 18.33; Zn -0.98 11.36 18.35; Zn -1.01 8.15 18.39; Ir 3.30 9.56 20.39; Ir 3.29 6.65 20.39; Ir -2.34 12.46 20.40; Ir 0.43 6.63 20.40; Ir 0.42 9.56 20.40; Ir 0.44 12.46 20.40; Ir 0.43 3.65 20.41; Ir 3.27 3.64 20.41; Ir 3.26 0.79 20.43; Ir 0.42 0.77 20.44; Al 1.86 5.15 21.77; Al 1.86 8.10 21.79; Al 1.85 11.01 21.81; Al -0.97 5.15 21.82; Al -0.96 13.89 21.85; Al 1.85 2.21 21.85; Al -0.96 8.09 21.86; Al 1.84 13.89 21.86; Al -0.96 11.01 21.87; Al 4.65 2.22 21.89"}}, "notes_on_the_results": {"doubts": ["In this stack, in r²SCAN+rVV10 a band edge at a face is within 0.3 eV of the Fermi level or past it, so carriers may spill into the film and screen it more than they would with the true gap."]}, "run_times": ["r²SCAN+rVV10 relaxation of the film's bulk crystal in VASP (12 atoms): 1,563 s on 32 vCPUs (AMD EPYC).", "r²SCAN+rVV10, PBEsol, LDA, RPBE, TASK band edges of the film's bulk crystal in VASP (12 atoms): 233 s on 32 vCPUs (AMD EPYC).", "HSE06 band edges of the film's bulk crystal in VASP (12 atoms): 1,247 s on 32 vCPUs (AMD EPYC).", "r²SCAN+rVV10 Berry phases and PBEsol optical permittivity of the film's bulk crystal in VASP (12 atoms): 594 s on 32 vCPUs (AMD EPYC).", "r²SCAN+rVV10 relaxation of an electrode's bulk crystal in VASP (2 atoms): 121 s on 16 vCPUs (AMD EPYC).", "search for an interface's structure with the learned potential PET-MAD, 2 runs (142 atoms): 746 to 1,274 s each on 32 vCPUs (AMD EPYC).", "first relaxation of a capacitor with the learned potential PET-MAD, 7 runs (178 to 214 atoms): 36 to 94 s each on 8 vCPUs (AMD EPYC).", "r²SCAN+rVV10 relaxation of a capacitor in VASP, with steps from PET-MAD, 8 runs (178 to 214 atoms): 3,280 to 11,535 s each on 32 vCPUs (AMD EPYC, Intel Xeon).", "r²SCAN+rVV10 single point of a capacitor in VASP, with Bader charges by critic2 (214 atoms): 4,378 s on 32 vCPUs (Intel Xeon).", "PBEsol, LDA, RPBE single points of a capacitor in VASP (214 atoms): 5,307 s on 32 vCPUs (AMD EPYC).", "PBEsol single point of a capacitor in VASP (214 atoms): 2,015 s on 32 vCPUs (Intel Xeon).", "r²SCAN+rVV10 single point of a capacitor with spin in VASP (214 atoms): 13,619 s on 32 vCPUs (AMD EPYC).", "r²SCAN+rVV10 band edges and Berry phase of a crystal that repeats the film's middle in VASP (12 atoms): 64 s on 32 vCPUs (Intel Xeon)."]}